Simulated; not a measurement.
{"series": "added I, on bare NiAl(110)", "what_changes": "the coverage", "about": "These values are gathered from the members' own records, and the series may have further members that aren't given here. A pair of members is compared in the methods that have both. The methods disagree on it if two put it in opposite orders, each by more than any stated margin, and it's otherwise too close to tell if one is within that margin. Signs are counted likewise. A percentage is null where the mean size is within the margin. Agreement between methods doesn't show that they're right.", "quantities": [{"quantity": "the mean energy of 1/2 I₂(g) → I(surface), in eV", "methods_and_checks": ["r²SCAN+rVV10, on the lowest structures that a search on learned potentials and DFT's relaxations found. A mean or a change counts from the starting surface. RPBE and rev-vdW-DF2 are single points on the r²SCAN+rVV10 structures and lattice, and of those only rev-vdW-DF2 has dispersion. The cell keeps the untreated lattice, so a modified layer can be strained. Energies have no zero-point, thermal or spin–orbit terms, and none is a barrier. Against measurements, r²SCAN+rVV10 overbound atoms on metals by a mean 12% of their bonds (28% for halogens), where RPBE erred by 5%, and its shifts of levels were off by 38%. Both missed our marks."], "members": [{"member": "1.1 per nm², or 1/8 for each (1×1) cell of the unreconstructed face", "note": "The added atoms lie on the surface, and break none of its back bonds.", "r²SCAN+rVV10": -1.81, "RPBE": -1.08, "rev-vdW-DF2": -1.57}, {"member": "4.3 per nm², or 1/2 for each (1×1) cell of the unreconstructed face", "note": "The added atoms lie on the surface, and break none of its back bonds.", "r²SCAN+rVV10": -1.85, "RPBE": -1.09, "rev-vdW-DF2": -1.61}, {"member": "8.7 per nm², or 1 for each (1×1) cell of the unreconstructed face", "note": "Back bonds broken in the cell: 6. Added atoms that lie beneath a neighbour: 2. Atoms other than H, N, O, S and halogens that lie over 1.2 Å from the starting places that they best match: 1 Al (up to 7.0 Å; 1 lifted by over 1.5 Å, and at most 4.2).", "r²SCAN+rVV10": -1.4, "RPBE": -0.77, "rev-vdW-DF2": -1.25}, {"member": "13.0 per nm², or 3/2 for each (1×1) cell of the unreconstructed face", "note": "Back bonds broken in the cell: 14. Added atoms that lie beneath a neighbour: 4. Atoms other than H, N, O, S and halogens that lie over 1.2 Å from the starting places that they best match: 2 Al (up to 7.9 Å; 2 lifted by over 1.5 Å, and at most 6.4) and 1 Ni (up to 2.4 Å). New bonds among the surface's own atoms: 3 Ni–Ni.", "r²SCAN+rVV10": -1.25, "RPBE": -0.68, "rev-vdW-DF2": -1.12}], "agreement": {"margin": 0.03, "all methods": {"on_each_member's_sign": {"agree": 4, "disagree": 0}, "on_each_pair's_order": {"agree": 5, "disagree": 0, "too_close_to_tell": 1}}, "RPBE against r²SCAN+rVV10": {"on_each_member's_sign": {"agree": 4, "disagree": 0}, "on_each_pair's_order": {"agree": 5, "disagree": 0, "too_close_to_tell": 1}, "mean_difference": 0.672, "mean_absolute_difference_as_percent_of_the_mean_size": 42.6, "mean_absolute_difference_in_changes_between_members_as_percent_of_their_mean_size": 30.3}, "rev-vdW-DF2 against r²SCAN+rVV10": {"on_each_member's_sign": {"agree": 4, "disagree": 0}, "on_each_pair's_order": {"agree": 6, "disagree": 0}, "mean_difference": 0.19, "mean_absolute_difference_as_percent_of_the_mean_size": 12.0, "mean_absolute_difference_in_changes_between_members_as_percent_of_their_mean_size": 19.0}}}, {"quantity": "the change of the work function, in eV", "methods_and_checks": [{"for": ["1.1 per nm², or 1/8 for each (1×1) cell of the unreconstructed face", "4.3 per nm², or 1/2 for each (1×1) cell of the unreconstructed face"], "about": "r²SCAN+rVV10, on the lowest structures that a search on learned potentials and DFT's relaxations found. A mean or a change counts from the starting surface. RPBE and rev-vdW-DF2 are single points on the r²SCAN+rVV10 structures and lattice, and of those only rev-vdW-DF2 has dispersion. The cell keeps the untreated lattice, so a modified layer can be strained. Energies have no zero-point, thermal or spin–orbit terms, and none is a barrier. Against measurements, r²SCAN+rVV10 overbound atoms on metals by a mean 12% of their bonds (28% for halogens), where RPBE erred by 5%, and its shifts of levels were off by 38%. Both missed our marks."}, {"for": ["8.7 per nm², or 1 for each (1×1) cell of the unreconstructed face", "13.0 per nm², or 3/2 for each (1×1) cell of the unreconstructed face"], "about": "r²SCAN+rVV10, on the lowest structures that a search on learned potentials and DFT's relaxations found. A mean or a change counts from the starting surface. RPBE and rev-vdW-DF2 are single points on the r²SCAN+rVV10 structures and lattice, and of those only rev-vdW-DF2 has dispersion. The cell keeps the untreated lattice, so a modified layer can be strained. Energies have no zero-point, thermal or spin–orbit terms, and none is a barrier. Against measurements, r²SCAN+rVV10 overbound atoms on metals by a mean 12% of their bonds (28% for halogens), where RPBE erred by 5%, and its shifts of levels were off by 38%. Both missed our marks. A rebuilt layer's shift of levels depends on the structure that its search ended in, which all the methods share. In 76 such layers a second search moved it by a mean 22% (0.24 eV) in r²SCAN+rVV10, and by up to 2 eV, with a change of sign. It moved 78 plain overlayers' shifts by a mean 4%, and seven of those by 0.05 to 0.5 eV."}], "members": [{"member": "1.1 per nm², or 1/8 for each (1×1) cell of the unreconstructed face", "r²SCAN+rVV10": -0.27, "RPBE": -0.24, "rev-vdW-DF2": -0.23}, {"member": "4.3 per nm², or 1/2 for each (1×1) cell of the unreconstructed face", "r²SCAN+rVV10": -0.78, "RPBE": -0.71, "rev-vdW-DF2": -0.68}, {"member": "8.7 per nm², or 1 for each (1×1) cell of the unreconstructed face", "r²SCAN+rVV10": 0.22, "RPBE": 0.26, "rev-vdW-DF2": 0.25}, {"member": "13.0 per nm², or 3/2 for each (1×1) cell of the unreconstructed face", "r²SCAN+rVV10": 1.14, "RPBE": 1.12, "rev-vdW-DF2": 1.08}], "agreement": {"margin": 0.03, "all methods": {"on_each_member's_sign": {"agree": 4, "disagree": 0}, "on_each_pair's_order": {"agree": 6, "disagree": 0}}, "RPBE against r²SCAN+rVV10": {"on_each_member's_sign": {"agree": 4, "disagree": 0}, "on_each_pair's_order": {"agree": 6, "disagree": 0}, "mean_difference": 0.03, "mean_absolute_difference_as_percent_of_the_mean_size": 6.6, "mean_absolute_difference_in_changes_between_members_as_percent_of_their_mean_size": 4.5}, "rev-vdW-DF2 against r²SCAN+rVV10": {"on_each_member's_sign": {"agree": 4, "disagree": 0}, "on_each_pair's_order": {"agree": 6, "disagree": 0}, "mean_difference": 0.0275, "mean_absolute_difference_as_percent_of_the_mean_size": 9.5, "mean_absolute_difference_in_changes_between_members_as_percent_of_their_mean_size": 7.8}}}, {"quantity": "the energy to take off Ni(g), in eV", "methods_and_checks": ["r²SCAN+rVV10. Each value is one local removal from the lowest structure that a search found, with ligands from within 5 Å. What stays behind was only relaxed, so a value is an upper bound, and can jump by several eV between members with the atom that was within reach and how well its hole heals. All the methods share those structures, so their agreement doesn't make such a jump a trend in etching. None has been checked against a measurement. RPBE and rev-vdW-DF2 are single points on the r²SCAN+rVV10 structures and lattice, and of those only rev-vdW-DF2 has dispersion. The cell keeps the untreated lattice, so a modified layer can be strained. Energies have no zero-point, thermal or spin–orbit terms, and none is a barrier."], "members": [{"member": "1.1 per nm², or 1/8 for each (1×1) cell of the unreconstructed face", "note": "Bonds cut: 6 Al–Ni and 1 Ni–I.", "r²SCAN+rVV10": 5.59, "RPBE": 4.93, "rev-vdW-DF2": 5.63}, {"member": "4.3 per nm², or 1/2 for each (1×1) cell of the unreconstructed face", "note": "Bonds cut: 6 Al–Ni and 1 Ni–I.", "r²SCAN+rVV10": 5.69, "RPBE": 4.93, "rev-vdW-DF2": 5.69}, {"member": "8.7 per nm², or 1 for each (1×1) cell of the unreconstructed face", "note": "Bonds cut: 5 Al–Ni and 1 Ni–I.", "r²SCAN+rVV10": 5.34, "RPBE": 4.69, "rev-vdW-DF2": 5.42}], "agreement": {"margin": 0.03, "all methods": {"on_each_member's_sign": {"agree": 3, "disagree": 0}, "on_each_pair's_order": {"agree": 2, "disagree": 0, "too_close_to_tell": 1}}, "RPBE against r²SCAN+rVV10": {"on_each_member's_sign": {"agree": 3, "disagree": 0}, "on_each_pair's_order": {"agree": 2, "disagree": 0, "too_close_to_tell": 1}, "mean_difference": -0.69, "mean_absolute_difference_as_percent_of_the_mean_size": 12.5, "mean_absolute_difference_in_changes_between_members_as_percent_of_their_mean_size": 31.4}, "rev-vdW-DF2 against r²SCAN+rVV10": {"on_each_member's_sign": {"agree": 3, "disagree": 0}, "on_each_pair's_order": {"agree": 3, "disagree": 0}, "mean_difference": 0.04, "mean_absolute_difference_as_percent_of_the_mean_size": 0.7, "mean_absolute_difference_in_changes_between_members_as_percent_of_their_mean_size": 22.9}}}, {"quantity": "the energy to take off NiI₂(g), in eV", "methods_and_checks": ["r²SCAN+rVV10. Each value is one local removal from the lowest structure that a search found, with ligands from within 5 Å. What stays behind was only relaxed, so a value is an upper bound, and can jump by several eV between members with the atom that was within reach and how well its hole heals. All the methods share those structures, so their agreement doesn't make such a jump a trend in etching. None has been checked against a measurement. RPBE and rev-vdW-DF2 are single points on the r²SCAN+rVV10 structures and lattice, and of those only rev-vdW-DF2 has dispersion. The cell keeps the untreated lattice, so a modified layer can be strained. Energies have no zero-point, thermal or spin–orbit terms, and none is a barrier."], "members": [{"member": "4.3 per nm², or 1/2 for each (1×1) cell of the unreconstructed face", "note": "Bonds cut: 6 Al–Ni, 3 Ni–I and 2 Al–I. It had 1 of its 2 ligands, and took 1 from other atoms.", "r²SCAN+rVV10": 5.32, "RPBE": 3.61, "rev-vdW-DF2": 5.19}, {"member": "8.7 per nm², or 1 for each (1×1) cell of the unreconstructed face", "note": "Bonds cut: 6 Al–Ni, 1 Ni–I and 2 Al–I. It had 1 of its 2 ligands, but by the net change it left 1 of those behind, and took 2 from other atoms.", "r²SCAN+rVV10": 3.6, "RPBE": 2.44, "rev-vdW-DF2": 3.74}, {"member": "13.0 per nm², or 3/2 for each (1×1) cell of the unreconstructed face", "note": "Bonds cut: 1 Ni–Ni, 5 Al–Ni, 1 Al–I and 1 Ni–I. It had 1 of its 2 ligands, and took 1 from other atoms.", "r²SCAN+rVV10": 3.99, "RPBE": 2.32, "rev-vdW-DF2": 4.04}], "agreement": {"margin": 0.03, "all methods": {"on_each_member's_sign": {"agree": 3, "disagree": 0}, "on_each_pair's_order": {"agree": 2, "disagree": 1}}, "RPBE against r²SCAN+rVV10": {"on_each_member's_sign": {"agree": 3, "disagree": 0}, "on_each_pair's_order": {"agree": 2, "disagree": 1}, "mean_difference": -1.51, "mean_absolute_difference_as_percent_of_the_mean_size": 35.2, "mean_absolute_difference_in_changes_between_members_as_percent_of_their_mean_size": 32.0}, "rev-vdW-DF2 against r²SCAN+rVV10": {"on_each_member's_sign": {"agree": 3, "disagree": 0}, "on_each_pair's_order": {"agree": 3, "disagree": 0}, "mean_difference": 0.02, "mean_absolute_difference_as_percent_of_the_mean_size": 2.5, "mean_absolute_difference_in_changes_between_members_as_percent_of_their_mean_size": 15.7}}}, {"quantity": "the energy to take off AlI₃(g), in eV", "methods_and_checks": ["r²SCAN+rVV10. Each value is one local removal from the lowest structure that a search found, with ligands from within 5 Å. What stays behind was only relaxed, so a value is an upper bound, and can jump by several eV between members with the atom that was within reach and how well its hole heals. All the methods share those structures, so their agreement doesn't make such a jump a trend in etching. None has been checked against a measurement. RPBE and rev-vdW-DF2 are single points on the r²SCAN+rVV10 structures and lattice, and of those only rev-vdW-DF2 has dispersion. The cell keeps the untreated lattice, so a modified layer can be strained. Energies have no zero-point, thermal or spin–orbit terms, and none is a barrier."], "members": [{"member": "4.3 per nm², or 1/2 for each (1×1) cell of the unreconstructed face", "note": "Bonds cut: 6 Al–Ni, 6 Ni–I and 3 Al–I. It had none of its 3 ligands, and took 3 from other atoms.", "r²SCAN+rVV10": 5.29, "RPBE": 2.7, "rev-vdW-DF2": 4.48}, {"member": "8.7 per nm², or 1 for each (1×1) cell of the unreconstructed face", "note": "Bonds cut: 1 Al–I and 1 Ni–I. It had 3 of its 3 ligands already.", "r²SCAN+rVV10": 1.08, "RPBE": -0.26, "rev-vdW-DF2": 1.02}, {"member": "13.0 per nm², or 3/2 for each (1×1) cell of the unreconstructed face", "note": "Bonds cut: 1 Al–I. It had 3 of its 3 ligands already.", "r²SCAN+rVV10": 0.97, "RPBE": -0.26, "rev-vdW-DF2": 0.87}], "agreement": {"margin": 0.03, "all methods": {"on_each_member's_sign": {"agree": 1, "disagree": 2}, "on_each_pair's_order": {"agree": 2, "disagree": 0, "too_close_to_tell": 1}}, "RPBE against r²SCAN+rVV10": {"on_each_member's_sign": {"agree": 1, "disagree": 2}, "on_each_pair's_order": {"agree": 2, "disagree": 0, "too_close_to_tell": 1}, "mean_difference": -1.72, "mean_absolute_difference_as_percent_of_the_mean_size": 70.3, "mean_absolute_difference_in_changes_between_members_as_percent_of_their_mean_size": 31.5}, "rev-vdW-DF2 against r²SCAN+rVV10": {"on_each_member's_sign": {"agree": 3, "disagree": 0}, "on_each_pair's_order": {"agree": 3, "disagree": 0}, "mean_difference": -0.323, "mean_absolute_difference_as_percent_of_the_mean_size": 13.2, "mean_absolute_difference_in_changes_between_members_as_percent_of_their_mean_size": 17.4}}}]}